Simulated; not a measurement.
{"material": "Nb₃In on AlGaSb₂(110)", "family": "metallic compounds on III–V and II–VI semiconductors", "design": {"semiconductor": "AlGaSb2", "face": "(110)", "contact": "Nb3In"}, "name": "Nb₃In on AlGaSb₂(110)", "semiconductor": "AlGaSb2", "semiconductor_face": "(110)", "contact": "Nb3In", "contact_structure": "relaxed from COD 1538629", "contact_space_group": "Pm-3n", "spin": "none, so any magnetic order is left out", "terminating_element": null, "segregated_element": null, "method": "Periodic cells of alternating semiconductor and contact, each with two interfaces and its own orientation of the contact, which takes the strain. The learned potential PET-MAD chose each cell's endings and arrangement. Our DFT code then relaxed all but the semiconductor's middle in r²SCAN (PAW, 480 eV). A barrier joins r²SCAN's Fermi level to the bulk's HSE06 band edges through the electrostatic potential in that middle, with spin–orbit coupling in the valence edge. It and the interface energy are means of the cell's two interfaces. The interface energy is against the bulk semiconductor and the strained contact, whose strain energy is the learned potential's, at the chemical potentials given, which are in the middle of any range that is left free, and against the pure element for any added atoms. That with no reservoir has each cell at the potentials that favour it least, of those that the two crystals allow with the difference between the two mixed elements held as given. A relaxation has settled once its forces are under 0.12 eV/Å and the next step promises under 0.03 eV, or once they are under 0.35 eV/Å and two steps have gained under 0.03 eV.", "check_against_measurements": {"summary": "This method failed its comparison with measurements on such contacts. Against 47 published barriers of cleanly laid contacts on III–V crystals, nearly all pure metals and two on an antimony-covered face, it was 0.30 eV off (root mean square), and 0.19 eV too low on average. The difference between two contacts on one crystal was 0.22 eV off, which is worse than the 0.17 eV of predicting none, though the difference between two semiconductors under one metal did beat that. These compounds, the ordered alloys and interface energies are unchecked. So these values are this method's, and aren't known to be a real contact's.", "properties": {}}, "notes": ["with one cell, the barrier is that of the arrangement found, and another search could give a different one", "every interface is clean and at 0 K; the search lets the outer 3 to 4 Å of each crystal mix, which for a reactive metal can take up most or all of the contact, as that may be only 11 Å thick", "the search is short and can miss the lowest arrangement, and the barriers have no image lowering or band bending", "the k-mesh is shifted to leave out the zone's centre, so states at a band's very edge aren't sampled; a negative barrier means that the Fermi level lies in the band, and its size is rough", "VASP supplied the band edges' small steps from the k-mesh to the true extrema, and the spin–orbit shift", "the two mixed elements' chemical potentials differ as the energies of formation of AlSb and GaSb do, or as nearly as the contact allows", "AlGaSb₂ is an ordered crystal, which stands for the alloy with equal parts", "a parent compound's calculated gap is 0.2 to 0.4 eV too narrow, so this crystal's is probably narrower than the real alloy's"], "electron_barrier_eV": 0.57, "hole_barrier_eV": 0.27, "hse06_band_gap_eV": 0.85, "interface_energy_J_per_m2": 0.58, "interface_energy_with_no_reservoir_J_per_m2": 0.66, "values_are": "means over the cells", "cells_without_a_result": 0, "barrier_standard_error_eV": 0.14, "barrier_standard_error_is": "from the 0.14 eV by which such a contact's cells usually scatter", "chemical_potentials_against_the_elements_eV": {"Al": -0.3, "Ga": -0.23, "Sb": -0.23, "Nb": -0.03, "In": -0.1}, "cells": [{"contact_face": "(110)", "contact_strains_percent": [0.6, 0.4], "area_angstrom2": 80.4, "formula": "Al19Ga18In15Nb48Sb40", "electron_barrier_eV": 0.57, "hole_barrier_eV": 0.27, "interface_energy_J_per_m2": 0.58, "k_mesh": [4, 4, 1], "largest_force_eV_per_angstrom": 0.065, "relaxation_settled": true, "thickest_mixed_layer_angstrom": 1.4, "contact_atoms": 63, "contact_atoms_over_3.6_angstrom_from_the_semiconductors": 35, "structure_from_the_learned_potential": {"lattice_angstrom": [[4.358, 6.152, 0.0], [-8.716, 6.152, 0.0], [4.321, -2.128, 42.214]], "species": ["Nb", "Nb", "Nb", "Nb", "In", "In", "In", "In", "Nb", "Nb", "Nb", "Nb", "Nb", "Nb", "Nb", "Nb", "Al", "Sb", "Al", "Al", "Sb", "Sb", "Sb", "In", "Ga", "Sb", "Sb", "Ga", "Sb", "Ga", "Al", "Al", "Sb", "Sb", "Sb", "Al", "Sb", "Sb", "Ga", "Ga", "Ga", "Sb", "Sb", "Al", "Sb", "Al", "Sb", "Al", "Ga", "Sb", "Ga", "Sb", "Ga", "Sb", "Sb", "Al", "Sb", "Al", "Sb", "Al", "Ga", "Sb", "Ga", "Sb", "Ga", "Sb", "Sb", "Al", "Sb", "Al", "Sb", "Al", "Ga", "Sb", "Ga", "Sb", "Ga", "Sb", "Al", "Sb", "Al", "Sb", "Sb", "Al", "Ga", "Sb", "Sb", "Ga", "Sb", "Ga", "Sb", "Al", "Nb", "Nb", "Nb", "Nb", "Sb", "In", "Sb", "In", "Nb", "Nb", "Nb", "Nb", "Nb", "Nb", "Nb", "Nb", "Nb", "Nb", "Nb", "Nb", "In", "In", "In", "In", "Nb", "Nb", "Nb", "Nb", "Nb", "Nb", "Nb", "Nb", "Nb", "Nb", "Nb", "Nb", "In", "In", "In", "In", "Nb", "Nb", "Nb", "Nb", "Nb", "Nb", "Nb", "Nb"], "cartesian_positions_angstrom": [[0.797, 8.489, -18.771], [-4.622, 5.432, -18.73], [-0.239, 2.339, -18.734], [-3.539, 11.556, -18.696], [2.438, 6.132, -18.003], [-1.838, 4.737, -17.944], [-1.987, 9.21, -17.907], [-6.22, 7.751, -17.881], [-0.241, 7.045, -16.74], [0.873, 3.862, -16.703], [-3.545, 6.946, -16.664], [-4.66, 9.997, -16.626], [-1.856, 2.362, -16.278], [-4.074, 3.784, -16.254], [0.279, 0.792, -16.144], [-6.264, 5.394, -16.125], [-1.586, 5.175, -15.201], [2.084, 5.837, -15.139], [-5.987, 8.101, -15.066], [-2.142, 8.737, -15.061], [-4.24, 5.616, -14.155], [-0.055, 3.042, -14.132], [-3.756, 10.931, -14.08], [0.817, 8.641, -13.819], [-0.336, 5.739, -12.245], [-2.016, 7.952, -12.168], [-6.431, 7.93, -12.126], [-8.54, 6.268, -11.87], [1.999, 7.237, -11.702], [-4.227, 6.529, -11.678], [-2.098, 9.313, -9.874], [2.183, 3.176, -9.869], [-0.122, 4.508, -9.843], [-4.274, 4.679, -9.773], [-4.306, 10.806, -9.758], [-2.251, 2.928, -9.755], [-2.148, 7.742, -7.678], [-6.516, 7.747, -7.678], [-0.051, 6.1, -7.668], [-4.332, 6.204, -7.598], [-8.682, 6.188, -7.597], [2.143, 7.617, -7.562], [-4.358, 4.62, -5.448], [-2.179, 9.228, -5.448], [-4.358, 10.772, -5.448], [2.179, 3.076, -5.448], [0.0, 4.62, -5.448], [-2.179, 3.076, -5.448], [-4.358, 6.152, -3.269], [-2.179, 7.684, -3.269], [4.358, 6.152, -3.269], [-6.537, 7.684, -3.269], [0.0, 6.152, -3.269], [2.179, 7.684, -3.269], [-4.358, 4.62, -1.09], [-2.179, 9.228, -1.09], [-4.358, 10.772, -1.09], [2.179, 3.076, -1.09], [0.0, 4.62, -1.09], [-2.179, 3.076, -1.09], [-4.358, 6.152, 1.09], [-2.179, 7.684, 1.09], [4.358, 6.152, 1.09], [-6.537, 7.684, 1.09], [0.0, 6.152, 1.09], [2.179, 7.684, 1.09], [-4.358, 4.62, 3.269], [-2.179, 9.228, 3.269], [-4.358, 10.772, 3.269], [2.179, 3.076, 3.269], [0.0, 4.62, 3.269], [-2.179, 3.076, 3.269], [-4.358, 6.152, 5.448], [-2.179, 7.684, 5.448], [4.358, 6.152, 5.448], [-6.537, 7.684, 5.448], [0.0, 6.152, 5.448], [2.179, 7.684, 5.448], [-2.133, 3.157, 7.548], [-4.36, 4.628, 7.584], [-2.186, 9.262, 7.586], [0.056, 4.66, 7.651], [-4.407, 10.724, 7.653], [-6.571, 9.122, 7.741], [-4.449, 6.481, 9.479], [-1.952, 1.484, 9.628], [-2.229, 7.874, 9.871], [0.037, 6.123, 9.908], [-6.704, 7.724, 10.084], [-4.383, 11.715, 10.209], [-4.41, 4.706, 11.526], [-1.968, 3.223, 11.671], [1.852, 6.265, 12.083], [-5.564, 9.684, 12.108], [-1.35, 6.293, 12.193], [-2.645, 9.41, 12.27], [0.345, 4.003, 13.084], [-4.175, 7.162, 13.128], [-4.032, 11.876, 13.196], [0.177, 8.476, 13.216], [-2.502, 4.762, 14.035], [-6.786, 7.997, 14.065], [-1.417, 1.724, 14.059], [-5.766, 4.801, 14.125], [2.466, 4.84, 14.934], [-4.107, 9.482, 14.948], [-1.991, 7.856, 14.991], [0.218, 6.234, 14.995], [-7.894, 6.403, 15.975], [-3.585, 3.276, 15.944], [-4.686, 6.36, 15.931], [-0.277, 3.292, 15.894], [-6.272, 8.705, 16.866], [-1.958, 5.56, 16.872], [-1.95, 10.185, 16.886], [2.414, 7.125, 16.848], [-4.665, 10.986, 17.806], [-0.318, 7.863, 17.809], [-3.565, 7.892, 17.813], [0.777, 4.832, 17.807], [-4.121, 4.802, 18.757], [0.243, 1.756, 18.723], [-6.291, 6.369, 18.735], [-1.949, 3.267, 18.755], [-5.744, 9.451, 19.692], [-1.392, 6.361, 19.691], [-2.491, 9.421, 19.701], [1.869, 6.361, 19.687], [-4.112, 11.763, 20.603], [0.236, 8.66, 20.648], [-4.12, 7.118, 20.62], [0.235, 4.047, 20.622], [-6.836, 7.907, 21.517], [-2.483, 4.815, 21.548], [-5.75, 4.829, 21.498], [-1.4, 1.753, 21.536], [-1.948, 7.862, 22.502], [2.423, 4.848, 22.465], [-4.111, 9.447, 22.447], [0.224, 6.341, 22.5]]}, "structure_relaxed_in_r2scan": {"lattice_angstrom": [[4.358, 6.152, 0.0], [-8.716, 6.152, 0.0], [4.318, -2.109, 42.101]], "species": ["Nb", "Nb", "Nb", "Nb", "In", "In", "In", "In", "Nb", "Nb", "Nb", "Nb", "Nb", "Nb", "Nb", "Nb", "Al", "Sb", "Al", "Al", "Sb", "Sb", "Sb", "In", "Ga", "Sb", "Sb", "Ga", "Sb", "Ga", "Al", "Al", "Sb", "Sb", "Sb", "Al", "Sb", "Sb", "Ga", "Ga", "Ga", "Sb", "Sb", "Al", "Sb", "Al", "Sb", "Al", "Ga", "Sb", "Ga", "Sb", "Ga", "Sb", "Sb", "Al", "Sb", "Al", "Sb", "Al", "Ga", "Sb", "Ga", "Sb", "Ga", "Sb", "Sb", "Al", "Sb", "Al", "Sb", "Al", "Ga", "Sb", "Ga", "Sb", "Ga", "Sb", "Al", "Sb", "Al", "Sb", "Sb", "Al", "Ga", "Sb", "Sb", "Ga", "Sb", "Ga", "Sb", "Al", "Nb", "Nb", "Nb", "Nb", "Sb", "In", "Sb", "In", "Nb", "Nb", "Nb", "Nb", "Nb", "Nb", "Nb", "Nb", "Nb", "Nb", "Nb", "Nb", "In", "In", "In", "In", "Nb", "Nb", "Nb", "Nb", "Nb", "Nb", "Nb", "Nb", "Nb", "Nb", "Nb", "Nb", "In", "In", "In", "In", "Nb", "Nb", "Nb", "Nb", "Nb", "Nb", "Nb", "Nb"], "cartesian_positions_angstrom": [[0.813, 8.486, -18.688], [-4.59, 5.398, -18.657], [-0.217, 2.283, -18.682], [-3.501, 11.51, -18.673], [2.477, 6.113, -17.979], [-1.793, 4.7, -17.855], [-1.945, 9.183, -17.829], [-6.212, 7.691, -17.842], [-0.192, 6.976, -16.758], [0.971, 3.846, -16.742], [-3.54, 6.962, -16.633], [-4.666, 9.926, -16.626], [-1.802, 2.321, -16.214], [-4.019, 3.778, -16.177], [0.306, 0.741, -16.107], [-6.239, 5.355, -16.078], [-1.484, 5.228, -15.023], [2.085, 5.812, -15.111], [-5.938, 8.088, -15.027], [-2.088, 8.651, -14.988], [-4.217, 5.667, -14.145], [0.046, 2.968, -14.178], [-3.71, 10.865, -14.083], [0.902, 8.721, -13.74], [-0.519, 5.786, -12.335], [-2.066, 8.039, -12.136], [-6.428, 7.899, -12.124], [-8.591, 6.275, -11.89], [1.925, 7.194, -11.675], [-4.221, 6.546, -11.624], [-2.139, 9.352, -9.822], [2.142, 3.186, -9.878], [-0.169, 4.531, -9.913], [-4.288, 4.673, -9.749], [-4.347, 10.831, -9.759], [-2.267, 2.916, -9.746], [-2.159, 7.73, -7.67], [-6.539, 7.748, -7.682], [-0.064, 6.081, -7.692], [-4.348, 6.21, -7.592], [-8.703, 6.189, -7.591], [2.128, 7.61, -7.556], [-4.358, 4.62, -5.448], [-2.179, 9.228, -5.448], [-4.358, 10.772, -5.448], [2.179, 3.076, -5.448], [0.0, 4.62, -5.448], [-2.179, 3.076, -5.448], [-4.358, 6.152, -3.269], [-2.179, 7.684, -3.269], [4.358, 6.152, -3.269], [-6.537, 7.684, -3.269], [0.0, 6.152, -3.269], [2.179, 7.684, -3.269], [-4.358, 4.62, -1.09], [-2.179, 9.228, -1.09], [-4.358, 10.772, -1.09], [2.179, 3.076, -1.09], [0.0, 4.62, -1.09], [-2.179, 3.076, -1.09], [-4.358, 6.152, 1.09], [-2.179, 7.684, 1.09], [4.358, 6.152, 1.09], [-6.537, 7.684, 1.09], [0.0, 6.152, 1.09], [2.179, 7.684, 1.09], [-4.358, 4.62, 3.269], [-2.179, 9.228, 3.269], [-4.358, 10.772, 3.269], [2.179, 3.076, 3.269], [0.0, 4.62, 3.269], [-2.179, 3.076, 3.269], [-4.358, 6.152, 5.448], [-2.179, 7.684, 5.448], [4.358, 6.152, 5.448], [-6.537, 7.684, 5.448], [0.0, 6.152, 5.448], [2.179, 7.684, 5.448], [-2.12, 3.134, 7.572], [-4.333, 4.642, 7.593], [-2.157, 9.269, 7.583], [0.059, 4.654, 7.65], [-4.382, 10.732, 7.628], [-6.551, 9.125, 7.745], [-4.4, 6.527, 9.472], [-1.895, 1.406, 9.662], [-2.176, 7.906, 9.881], [-0.012, 6.082, 9.906], [-6.672, 7.755, 10.116], [-4.279, 11.572, 10.219], [-4.42, 4.733, 11.504], [-2.021, 3.241, 11.645], [1.807, 6.269, 12.08], [-5.672, 9.67, 12.196], [-1.361, 6.309, 12.215], [-2.781, 9.476, 12.242], [0.289, 4.07, 13.173], [-4.224, 7.181, 13.12], [-4.12, 11.87, 13.259], [0.138, 8.5, 13.186], [-2.562, 4.759, 14.023], [-6.841, 7.995, 14.076], [-1.47, 1.746, 14.075], [-5.81, 4.804, 14.085], [2.428, 4.849, 14.999], [-4.102, 9.487, 14.97], [-2.026, 7.85, 14.927], [0.2, 6.311, 15.042], [-7.867, 6.418, 15.952], [-3.584, 3.29, 15.907], [-4.728, 6.343, 15.906], [-0.274, 3.289, 15.91], [-6.274, 8.703, 16.872], [-1.988, 5.566, 16.837], [-1.944, 10.173, 16.859], [2.429, 7.14, 16.854], [-4.659, 10.978, 17.797], [-0.316, 7.841, 17.788], [-3.567, 7.895, 17.796], [0.764, 4.849, 17.78], [-4.131, 4.776, 18.749], [0.241, 1.758, 18.732], [-6.288, 6.377, 18.709], [-1.93, 3.29, 18.749], [-5.743, 9.448, 19.678], [-1.4, 6.338, 19.654], [-2.496, 9.411, 19.678], [1.88, 6.338, 19.653], [-4.112, 11.754, 20.582], [0.233, 8.62, 20.601], [-4.109, 7.114, 20.583], [0.258, 4.059, 20.602], [-6.838, 7.884, 21.466], [-2.484, 4.756, 21.469], [-5.717, 4.828, 21.399], [-1.376, 1.78, 21.497], [-1.948, 7.833, 22.461], [2.43, 4.838, 22.447], [-4.095, 9.439, 22.395], [0.254, 6.346, 22.491]]}}], "notes_on_the_results": {"notes": ["the search could add or remove atoms at the chemical potentials given, as if from a reservoir, and the interface energy includes what that gained; had the two crystals been their only source, with pure elements left over or the alloy's proportions shifted, the same cells would give 0.66 J/m², or less if those elements reacted in turn"]}, "run_times": ["structure search with the learned potential PET-MAD (140 atoms): 785 s on 16 vCPUs (AMD EPYC).", "r²SCAN relaxation in our DFT code (140 atoms): 324 s on 16 vCPUs (Intel Xeon).", "r²SCAN single point in our DFT code (140 atoms): 275 s on 60 vCPUs (AMD EPYC)."]}